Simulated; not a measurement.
{"formula": "CrNi5Al6", "space_group": "Cmmm", "property": "altermagnetism and spin splitting", "method": {"name": "r²SCAN", "program": "dft", "known_error": "Its classing of a given order agreed with a second analysis for all 137 antiferromagnets in our tests, so it is as sure as the calculated order and structure."}, "notes": ["The remaining notes are on the crystal's structure and ground state.", "r²SCAN puts the magnetic metals Cr, Fe and Co too low in energy beside many of their compounds, so one that has been made can seem unstable, most of all where that element is among its competing phases.", "r²SCAN can give a metal moments that are too large, or that the real one lacks, and can choose the wrong order."], "caution": "The crystal's structure or ground state is in some doubt; see the notes after the results.", "structure": {"cell": {"a": 4.109, "b": 12.355, "c": 5.773}, "sites": [["Cr", "2a", 0, 0, 0], ["Ni", "2d", 0, 0, 0.5], ["Ni", "4i", 0, 0.3398, 0], ["Ni", "4j", 0, 0.3331, 0.5], ["Al", "4l", 0, 0.5, 0.2652], ["Al", "8n", 0, 0.172, 0.2548]], "relaxed_in": "r²SCAN", "starting_structure": "a calculated one from the Alexandria database"}, "values": {"is_altermagnet": false, "largest_spin_moment_within_a_sphere_μB": 3.03}, "ground_state": {"method": "r²SCAN", "program": "dft", "energy_above_hull_meV_per_atom": 56, "magnetic_order": "antiferromagnetic", "kind_of_order_is_decided_in_this_method": false}, "notes_on_the_results": {"notes": ["In the calculated order, spins are parallel out to 4.11 Å, and opposed in all of the Cr–Cr pairs at 5.77 Å and in none at 6.51 Å. The real crystal's pattern can be another.", "It isn't an altermagnet, since a translation takes one spin's atoms to the other's, which makes the two spins' bands the same at every k-point. None of the orders that were searched is one.", "The remaining notes are on the crystal's structure and ground state.", "The magnetic order is undecided, since the lowest states are too close to rank with confidence."]}}